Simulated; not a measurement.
{"formula": "HfPd9In2", "space_group": "P4/mmm", "property": "relaxed structure and formation energy", "method": {"name": "r²SCAN", "program": "dft", "known_error": "On alloys and other crystals with few anions or none in our tests, it missed measured formation enthalpies by 0.05 eV per atom and volumes by 1.5% on average. Its competing phases and elements may have used any of our builds. Put on one zero, their energies agreed within 0.13 meV per atom in nine of ten, but about one magnetic run in fifty ended in another state."}, "notes": ["A learned potential took the relaxation's first steps, and DFT finished it. No distortion of lower symmetry was looked for, except any that an order of spins or orbitals brings, so the crystal may be unstable against one.", "The values with spin–orbit coupling rest on a further run, with no atom moved. All the others leave it out.", "The hull is built from a list of measured and predicted phases of these elements, in the same method. Most of those were relaxed by a learned potential and then loosely by DFT, which in a few left the potential's cell as it was.", "In our tests the cohesive energies of 22 transition metals missed by 0.4 eV per atom on average, and a compound carries its elements' errors in proportion.", "The states at the Fermi level are averaged over about 0.1 eV.", "A label such as Pd1 counts that element's sites, in the structure's order.", "The formation energy is relative to hcp Hf, fcc Pd (ferromagnetic in r²SCAN, unlike the real metal; the moments lower that metal by about 10 meV per Pd atom) and tetragonal In.", "Our list of phases has no other structure of this formula, so none was compared."], "structure": {"cell": {"a": 3.99, "c": 12.012}, "sites": [["Hf", "1a", 0, 0, 0], ["Pd", "1c", 0.5, 0.5, 0], ["Pd", "2e", 0, 0.5, 0.5], ["Pd", "2h", 0.5, 0.5, 0.3304], ["Pd", "4i", 0, 0.5, 0.1627], ["In", "2g", 0, 0, 0.3353]], "relaxed_in": "r²SCAN", "before_relaxation": {"source": "a calculated one from the Alexandria database", "space_group": "P4/mmm", "cell": {"a": 4.028, "c": 12.109}, "sites": [["Hf", "1a", 0, 0, 0], ["Pd", "1c", 0.5, 0.5, 0], ["Pd", "2e", 0, 0.5, 0.5], ["Pd", "2h", 0.5, 0.5, 0.3303], ["Pd", "4i", 0, 0.5, 0.1622], ["In", "2g", 0, 0, 0.3351]]}}, "values": {"formation_energy_eV_per_atom": -0.636, "energy_above_hull_meV_per_atom": 12, "cohesive_energy_eV_per_atom": 4.64, "band_gap_eV": 0.0, "states_at_fermi_level_per_eV_per_atom": 0.45, "unenhanced_sommerfeld_coefficient_mJ_per_K2_per_mol_of_atoms": 1.07, "density_g_per_cm3": 11.86, "volume_Å3_per_atom": 15.94, "magnetic_order": "none", "formation_energy_with_spin_orbit_eV_per_atom": -0.633, "band_gap_with_spin_orbit_eV": 0.0, "states_at_fermi_level_with_spin_orbit_per_eV_per_atom": 0.46, "dimensions_of_bonding": 3, "is_polar": false, "nearest_neighbours_Å": {"Hf–Pd": 2.79, "Pd–Pd": 2.79, "Pd–In": 2.81}, "neighbours": {"Hf": "12 Pd (8 at 2.79 and 4 at 2.82 Å) [cuboctahedron]", "Pd1": "8 Pd at 2.79 Å and 4 Hf at 2.82 Å [cuboctahedron]", "Pd2": "4 In at 2.81 Å and 8 Pd (4 at 2.82 and 4 at 2.85 Å) [cuboctahedron]", "Pd3": "4 In at 2.82 Å and 8 Pd (4 at 2.84 and 4 at 2.85 Å) [cuboctahedron]", "Pd4": "2 Hf at 2.79 Å, 8 Pd (2 at 2.79, 4 at 2.82 and 2 at 2.84 Å) and 2 In at 2.88 Å [cuboctahedron]", "In": "12 Pd (4 at 2.81, 4 at 2.82 and 4 at 2.88 Å) [cuboctahedron]"}, "shortest_distances_of_other_pairs_Å": {"In–In": 3.96, "Hf–Hf": 3.99}, "lowest_mixture_of_other_formulas": [{"formula": "HfPd6In", "space_group": "P4/mmm", "share_of_atoms": 0.667, "formation_energy_eV_per_atom": -0.72, "structure_is_from": "Alexandria"}, {"formula": "Pd3In", "space_group": "I4/mmm", "share_of_atoms": 0.333, "formation_energy_eV_per_atom": -0.503, "structure_is_from": "the Materials Project"}], "energy_above_that_mixture_meV_per_atom": 12}, "notes_on_the_results": {"notes": ["The relaxed crystal is itself among the listed phases, one from Alexandria.", "No lower state came from starting with parallel spins."]}, "run_times": {"relaxation_and_ground_state": ["The learned potential PET-MAD, first guess at the structure, which DFT may not use (12 atoms): 10 s on 4 vCPUs (AMD EPYC).", "r²SCAN single point, 5 runs (12 atoms): from 11 s (243 k-points, light settings) to 22 s (486 k-points) on 4 vCPUs (AMD EPYC), summing to 84 s.", "r²SCAN relaxation (12 atoms, 196 k-points, 5 steps): 8 s on 16 vCPUs (AMD EPYC).", "r²SCAN single point with band energies (12 atoms, 256 k-points, bands at 126 k-points): 14 s on 16 vCPUs (AMD EPYC).", "r²SCAN single point with density of states (12 atoms, 150 k-points, 1,200-point k-mesh for the density of states): 11 s on 16 vCPUs (AMD EPYC).", "r²SCAN+SOC single point with density of states (12 atoms, 150 k-points, 1,200-point k-mesh for the density of states): 37 s on 16 vCPUs (AMD EPYC).", "Together these used 25 vCPU-minutes."]}}